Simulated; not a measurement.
{"subject": "Diffusion of one Hf adatom at a close-packed step of Ir(100)", "series": ["Adatoms at a close-packed step of Ir(100), in which the adatom changes", "Hf adatoms at a close-packed step of metals' fcc (100) faces, in which the substrate's metal changes"], "substrate": "The cell has Ir₈₀ and one adatom, in 10.84 × 12.42 Å at 84°, and is 23.5 Å high. It was cut from the fcc crystal (a = 3.834 Å in r²SCAN+rVV10), with close-packed rows along x, and its lowest 40 atoms are held. The slab is the vicinal (9 1 1) face, whose straight steps have no kinks and lie only four or five rows apart. The clean slab was relaxed in each semilocal method, also from one random shake, which found nothing lower by over 0.02 eV. No other reconstruction was tried, whatever the real face does.", "method": {"r²SCAN+rVV10": "Plane-wave PAW in the DFT code, with a cutoff of 570 eV (the middle of a smooth one), 3 × 3 k-points centred on Γ, Gaussian smearing of 0.15 eV extrapolated to zero, and a dipole correction. Sites and saddles were run without spin, unless a test of each found a lower magnetic state. Each site and saddle is converged to 0.03 eV/Å on DFT's own forces, and each saddle's DFT curvature along its path is negative or nearly zero, unless a doubt says otherwise. Forces had an SCF tolerance of 1e-6 eV an atom, which is looser than the default. Each energy had the default, and the program's search for lower electronic states.", "PBEsol": "Converged in the same way at its own lattice constant (-0.1%), with a cutoff of 420 eV. Its points began at r²SCAN+rVV10's, and it had no search of its own for other sites or paths.", "RPBE": "Converged in the same way at its own lattice constant (+1.4%), with a cutoff of 420 eV. Its points began at r²SCAN+rVV10's, and it had no search of its own for other sites or paths.", "search": "The learned potential PET-MAD-S v1.6.0 and then PET-OMAD-S v1.0.0, corrected to this case's 30 r²SCAN+rVV10 points, proposed the structures. From 25 unlike places it found 4 sites and traced 6 paths between sites, and 1 exchange with one surface atom, of which DFT followed the lowest if it came within about 0.6 eV of the hops. Every energy here is DFT's, but which sites a saddle joins, and the stability of each point in other directions, rest on that corrected potential.", "left_out": "The energies have no zero-point or thermal part, and no spin–orbit coupling. The cell is neutral, and the surface has no defects but those named."}, "known_errors": ["Against 5 measured barriers along steps, r²SCAN+rVV10's median error is 35% (0.27 eV), and against 10 measured Ehrlich–Schwoebel barriers it is 0.15 eV (120% of their mean size), with 0.68 eV the worst. PBEsol's are 39% and 136%, and RPBE's 30% and 98%. Always guessing the median measured value would err by 18% and 0.05 eV (44%), so both miss our marks. It was noticed afterwards that one measured descent probably counts from a trap at the step's brink. Counted so, r²SCAN+rVV10's median error falls to 0.10 eV (85%), which still misses. Real steps have kinks, at which descent can be easier. On flat faces, mostly of metals, r²SCAN+rVV10's barriers have a median error of 26% against 87 measurements, which misses our mark of 20%.", "Against 26 measured adsorption energies of metal atoms, nearly all on metals, r²SCAN+rVV10's median error is 26% (0.53 eV; always guessing the measured median gives 15%), and it binds too strongly in 21. That misses our mark of 10%.", "A harder search from other starts, begun on another potential, was made for 7 random cases of this sort (1 slower one had not ended, and may do worse). It changed none of 27 barriers by over 0.03 eV, and 1 more had a value in only one of the searches. Rearranged structures are only met by chance, and it met one over 0.1 eV below the usual search's lowest in none of those cases.", "In 4 random cases at steps, one more layer with a finer k-mesh and more vacuum changed barriers by a mean of 0.02 eV (4% of their mean size) and at most 0.05 eV, and adsorption energies by a mean of 0.01 eV (1% or less of their mean size) and at most 0.01 eV. It changed one case's Ehrlich–Schwoebel barriers by more, from +0.09 to -0.06 eV by a hop, and from -0.07 to -0.16 by exchange. Wider terraces weren't tried. "], "meanings": "An adsorption energy is from the clean slab and the free atom, and is negative where the atom binds. The terrace's hop runs along the step, between the first and second rows behind the edge's own. A barrier for descending counts from the lowest site at the brink, or from the terrace's if the brink has none. An Ehrlich–Schwoebel barrier is the descent's saddle less that of the terrace's hop. In an exchange the adatom takes the place of an atom of the edge, and pushes it out to the step's foot. Exchange on the terrace and along the foot isn't covered, though on some (100) faces it is the terrace's easier move.", "energies_eV": {"barrier for hopping on the terrace": {"r²SCAN+rVV10": 1.234, "PBEsol": 1.214, "RPBE": 1.134}, "barrier for hopping along the step's foot": {"r²SCAN+rVV10": 0.752, "PBEsol": 0.732, "RPBE": 0.69}, "barrier for descending by a hop": {"r²SCAN+rVV10": 2.021, "PBEsol": 1.969, "RPBE": 1.786}, "barrier for descending by exchange": {"r²SCAN+rVV10": 1.541, "PBEsol": 1.657, "RPBE": 1.416}, "energy at the step's foot, from the terrace": {"r²SCAN+rVV10": -0.46, "PBEsol": -0.444, "RPBE": -0.358}, "adsorption energy at the step's foot": {"r²SCAN+rVV10": -9.739, "PBEsol": -9.883, "RPBE": -8.463}}, "agreement_between_methods": ["The barrier for hopping along the step's foot spans 0.062 eV among these 3 methods, or 9% of their mean size.", "The adsorption energy at the step's foot spans 1.420 eV among these 3 methods, or 15% of their mean size.", "Of descent by a hop and descent by exchange, descent by exchange is lower in r²SCAN+rVV10, PBEsol and RPBE.", "They agree on the sign of each energy that more than one of them gives."], "rates_per_second": {"about": "At 25, 100, 250 and 400 °C, for crossing one copy of that saddle from the site that its barrier counts from, by transition-state theory with no tunnelling or recrossing. Every method takes r²SCAN+rVV10's prefactors, which treat the adatom alone, on a held slab, as a quantum harmonic oscillator. The prefactors haven't been checked against measurements, and an error of 0.1 eV in a barrier changes a rate 49-fold at 25 °C and 5.6-fold at 400 °C.", "hopping on the terrace": {"prefactor": "2.1e12, 2.1e12, 2.1e12, 2.1e12 (from vibrations of 2.7, 2.7 and 5.1 THz at the site, and 3.2 and 5.6 THz across the saddle)", "r²SCAN+rVV10": "2.8e-9, 4.4e-5, 2.7e0, 1.2e3", "PBEsol": "6.2e-9, 8.3e-5, 4.2e0, 1.7e3", "RPBE": "1.4e-7, 9.9e-4, 2.4e1, 6.7e3", "fastest_over_slowest": "49, 22, 9.2, 5.6"}, "hopping along the step's foot": {"prefactor": "2.8e12, 2.8e12, 2.8e12, 2.8e12 (from vibrations of 2.4, 2.8 and 4.9 THz at the site, and 2.2 and 5.2 THz across the saddle)", "r²SCAN+rVV10": "5.5e-1, 2.0e2, 1.6e5, 6.6e6", "PBEsol": "1.2e0, 3.7e2, 2.5e5, 9.3e6", "RPBE": "6.1e0, 1.4e3, 6.4e5, 1.9e7", "fastest_over_slowest": "11, 6.9, 4, 2.9"}, "descending by a hop": {"prefactor": "2.1e12, 2.1e12, 2.1e12, 2.1e12 (from vibrations of 2.6, 2.6 and 5.2 THz at the site, and 3.0 and 5.5 THz across the saddle)", "r²SCAN+rVV10": "1.5e-22, 1.1e-15, 7.2e-8, 1.6e-3", "PBEsol": "1.1e-21, 5.4e-15, 2.3e-7, 3.9e-3", "RPBE": "1.4e-18, 1.6e-12, 1.3e-5, 9.0e-2", "fastest_over_slowest": "9.4e3, 1.5e3, 1.8e2, 57"}, "descending by exchange": {"prefactor": "2.1e12, 2.1e12, 2.1e12, 2.1e12 (assumed to be that for hopping on the terrace, so these rates may be tenfold off or more)", "r²SCAN+rVV10": "1.8e-14, 3.2e-9, 2.9e-3, 6.0e0", "PBEsol": "2.0e-16, 8.6e-11, 2.2e-4, 8.1e-1", "RPBE": "2.4e-12, 1.5e-7, 4.7e-2, 5.2e1", "fastest_over_slowest": "1.2e4, 1.8e3, 2.1e2, 64"}}, "sites_and_saddles_in_r²SCAN+rVV10": {"terrace site": {"nearest_neighbours_A": "4 Ir at 2.58", "distance_beyond_the_edge's_row_A": -4.01, "height_over_the_edge's_row_A": 1.85, "most_displaced_atom_of_the_slab": "Ir, by 0.07 Å", "adatom's_Bader_charge_e": 1.55, "adatom's_Hirshfeld_moment_muB": 0.0, "change_in_the_work_function_eV": -0.99, "atoms_around_the_adatom_A": "Hf 0.00 0.00 0.00; Ir 1.36 -1.11 -1.89; Ir -1.37 1.60 -1.49; Ir 1.37 1.60 -1.49; Ir -1.37 -1.11 -1.89; Ir 0.00 0.50 -3.53"}, "saddle on the terrace": {"energy_over_the_terrace_site_eV": 1.234, "nearest_neighbours_A": "2 Ir at 2.39", "distance_beyond_the_edge's_row_A": -4.02, "height_over_the_edge's_row_A": 2.01, "most_displaced_atom_of_the_slab": "Ir, by 0.12 Å", "adatom's_Bader_charge_e": 1.43, "adatom's_Hirshfeld_moment_muB": 0.0, "change_in_the_work_function_eV": -1.02, "adatom's_rough_share_of_the_motion_along_the_path": 0.97, "atoms_around_the_adatom_A": "Hf 0.00 0.00 0.00; Ir 0.00 -1.15 -2.09; Ir 0.00 1.72 -1.66; Ir -2.70 -1.05 -2.08; Ir 2.70 -1.06 -2.08; Ir -2.70 1.61 -1.69; Ir 2.70 1.61 -1.69; Ir -1.36 0.54 -3.71; Ir 1.36 0.54 -3.71"}, "site at the brink": {"energy_over_the_terrace_site_eV": 0.211, "nearest_neighbours_A": "2 Ir at 2.57, 2 Ir at 2.62", "distance_beyond_the_edge's_row_A": -1.33, "height_over_the_edge's_row_A": 1.83, "most_displaced_atom_of_the_slab": "Ir, by 0.07 Å", "adatom's_Bader_charge_e": 1.53, "adatom's_Hirshfeld_moment_muB": 0.0, "change_in_the_work_function_eV": -1.07, "atoms_around_the_adatom_A": "Hf 0.00 0.00 0.00; Ir 1.36 -1.08 -1.89; Ir -1.36 -1.09 -1.89; Ir 1.36 1.59 -1.57; Ir -1.36 1.59 -1.57; Ir 0.00 0.51 -3.55"}, "saddle of the descent by a hop": {"energy_over_the_terrace_site_eV": 2.233, "nearest_neighbours_A": "2 Ir at 2.38", "distance_beyond_the_edge's_row_A": 0.68, "height_over_the_edge's_row_A": 1.87, "most_displaced_atom_of_the_slab": "Ir, by 0.10 Å", "adatom's_Bader_charge_e": 1.3, "adatom's_Hirshfeld_moment_muB": 0.0, "change_in_the_work_function_eV": -1.22, "adatom's_rough_share_of_the_motion_along_the_path": 0.98, "atoms_around_the_adatom_A": "Hf 0.00 0.00 0.00; Ir 1.41 -0.37 -1.88; Ir -1.41 -0.37 -1.88; Ir 0.00 1.30 -3.38; Ir 1.36 -3.03 -2.30; Ir -1.36 -3.03 -2.30; Ir 0.00 -1.46 -3.92"}, "saddle of the descent by exchange": {"energy_over_the_terrace_site_eV": 1.752, "nearest_neighbours_A": "1 Ir at 2.46, 1 Ir at 2.48, 1 Ir at 2.58, 1 Ir at 2.91", "distance_beyond_the_edge's_row_A": -0.93, "height_over_the_edge's_row_A": 1.47, "most_displaced_atom_of_the_slab": "Ir, by 1.16 Å, with its neighbours 1 Hf at 2.48, 1 Ir at 2.53, 1 Ir at 2.58 Å", "adatom's_Bader_charge_e": 1.58, "adatom's_Hirshfeld_moment_muB": 0.0, "change_in_the_work_function_eV": -0.8, "adatom's_rough_share_of_the_motion_along_the_path": 0.44, "atoms_around_the_adatom_A": "Hf 0.00 0.00 0.00; Ir -0.85 -1.60 -1.67; Ir -0.94 2.17 -0.77; Ir 1.92 1.18 -1.25; Ir 1.89 -1.51 -1.62; Ir 0.54 0.08 -3.23; Ir -3.38 1.22 -1.26; Ir -2.16 0.08 -3.26; Ir 0.55 2.80 -2.78; Ir -3.49 -1.49 -1.66"}, "site at the step's foot": {"energy_over_the_terrace_site_eV": -0.46, "nearest_neighbours_A": "2 Ir at 2.59, 1 Ir at 2.66, 1 Ir at 2.67, 1 Ir at 2.76", "distance_beyond_the_edge's_row_A": 2.76, "height_over_the_edge's_row_A": 0.09, "most_displaced_atom_of_the_slab": "Ir, by 0.07 Å", "adatom's_Bader_charge_e": 1.67, "adatom's_Hirshfeld_moment_muB": 0.0, "change_in_the_work_function_eV": -0.6, "atoms_around_the_adatom_A": "Hf 0.00 0.00 0.00; Ir -1.38 -1.05 -1.92; Ir 1.38 -1.05 -1.93; Ir 1.36 1.61 -1.63; Ir -1.37 1.61 -1.63; Ir 0.00 -2.72 -0.45; Ir 0.00 0.56 -3.68; Ir 2.73 -2.74 -0.48; Ir -2.73 -2.74 -0.48"}, "saddle along the step's foot": {"energy_over_the_terrace_site_eV": 0.292, "nearest_neighbours_A": "1 Ir at 2.44, 1 Ir at 2.67, 1 Ir at 2.68, 1 Ir at 2.75", "distance_beyond_the_edge's_row_A": 2.35, "height_over_the_edge's_row_A": 0.39, "most_displaced_atom_of_the_slab": "Ir, by 0.17 Å", "adatom's_Bader_charge_e": 1.63, "adatom's_Hirshfeld_moment_muB": 0.0, "change_in_the_work_function_eV": -0.61, "adatom's_rough_share_of_the_motion_along_the_path": 0.94, "atoms_around_the_adatom_A": "Hf 0.00 0.00 0.00; Ir 0.01 -0.62 -2.36; Ir -1.36 -2.20 -0.69; Ir 1.39 -2.19 -0.69; Ir 0.01 2.03 -1.85; Ir -2.72 -0.57 -2.19; Ir 2.75 -0.58 -2.19; Ir -2.70 2.05 -1.90; Ir 2.73 2.06 -1.90"}}, "clean_surface": {"work_function_eV": {"r²SCAN+rVV10": 5.59, "PBEsol": 5.56, "RPBE": 5.28}}, "free_atom": {"moment_muB": {"r²SCAN+rVV10": 2.0, "PBEsol": 2.0, "RPBE": 2.0}}, "run_times": ["r²SCAN+rVV10 relaxation of a bulk metal in the DFT code (1 atoms): 12 s on 8 vCPUs (AMD EPYC).", "r²SCAN+rVV10 relaxation of a clean slab (80 atoms): 917 s on 16 vCPUs (AMD EPYC).", "search for sites and paths on the learned potential PET-MAD-S v1.6.0 (81 atoms): 600 s on 8 vCPUs (AMD EPYC).", "r²SCAN+rVV10 single points that steer the search in the DFT code, 6 runs (81 atoms): 10 to 32 s each on one H100.", "search for sites and paths on the learned potential PET-OMAD-S v1.0.0, corrected to the DFT points so far, 2 runs (81 atoms): 237 to 268 s each on 8 vCPUs (AMD EPYC).", "r²SCAN+rVV10 points that settle a minimum, and its search for lower states, in the DFT code, 3 runs (81 atoms): 57 to 64 s each on one H100.", "r²SCAN+rVV10 points that settle a saddle, and its search for lower states, in the DFT code, 4 runs (81 atoms): 60 to 95 s each on one H100.", "r²SCAN+rVV10 single point of a clean slab, with the search for lower states, in the DFT code (80 atoms): 865 s on 16 vCPUs (AMD EPYC).", "r²SCAN+rVV10 states of a free atom in the DFT code (1 atoms): 61 s on 8 vCPUs (AMD EPYC).", "r²SCAN+rVV10 single points for the adatom's vibrations in the DFT code, 6 runs (81 atoms): 31 to 37 s each on one H100.", "PBEsol relaxation of a bulk metal in the DFT code (1 atoms): 8 s on 8 vCPUs (AMD EPYC).", "PBEsol relaxation of a clean slab, 2 runs (80 atoms): 46 to 311 s each on 16 vCPUs (AMD EPYC).", "PBEsol single point of a clean slab, with the search for lower states, in the DFT code (80 atoms): 323 s on 16 vCPUs (AMD EPYC).", "PBEsol states of a free atom in the DFT code (1 atoms): 22 s on 8 vCPUs (AMD EPYC).", "PBEsol points that settle a minimum, and its search for lower states, in the DFT code, 3 runs (81 atoms): 31 to 40 s each on one H100.", "PBEsol points that settle a saddle, and its search for lower states, in the DFT code, 4 runs (81 atoms): 33 to 54 s each on one H100.", "RPBE relaxation of a bulk metal in the DFT code (1 atoms): 9 s on 8 vCPUs (AMD EPYC).", "RPBE relaxation of a clean slab, 2 runs (80 atoms): 50 to 303 s each on 16 vCPUs (AMD EPYC).", "RPBE single point of a clean slab, with the search for lower states, in the DFT code (80 atoms): 371 s on 16 vCPUs (AMD EPYC).", "RPBE states of a free atom in the DFT code (1 atoms): 27 s on 8 vCPUs (AMD EPYC).", "RPBE points that settle a minimum, and its search for lower states, in the DFT code, 3 runs (81 atoms): 43 to 46 s each on one H100.", "RPBE points that settle a saddle, and its search for lower states, in the DFT code, 4 runs (81 atoms): 33 to 52 s each on one H100."]}